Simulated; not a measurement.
{"fragment": "CH3CH(CH3)CH3", "formula": "C4H10", "face": "HfN(100)", "about": "Part of a network of reactions for the thermal atomic layer deposition of HfN on itself. The slab was cut from the crystal at rev-vdW-DF2's lattice (a = 4.529 Å), and is 6.9 Å thick, with its lowest 50% of atoms held and Hf and N outermost. In rev-vdW-DF2 it had the lowest surface energy of 6 endings with the film's own formula, of 6 low-index faces that aren't polar, each in its smallest cell. In rev-vdW-DF2's tests of this slab with Cl, CO and an adatom, a finer k-mesh than the energies' moved an energy of adsorption by up to 0.02 eV (1.1%), a wider cell (where the site was the same) by 0.01 eV (0.6%), and more held layers by 0.07 eV (3.0%), where the percentages are of those energies' mean size. Its low work function can bring the program's warning of density in the vacuum, but 7.5 Å more vacuum moved the energies of NH₃, NH₂ and Br by at most 0.001 eV (0.1% of their binding). Vibrations are taken on a rigid slab, so by the reduced mass the stretch of a bond to one of its N, other than H's, can be a quarter or more too low.", "method": "Plane-wave PAW DFT. rev-vdW-DF2 made the structures and vibrations, from starts that learned potentials proposed, and r²SCAN+rVV10, optB88-vdW and RPBE are single points on those structures. optB88-vdW is close kin to rev-vdW-DF2, so their agreement shows little, and RPBE has no dispersion, so it binds large fragments too weakly. A star marks what is adsorbed. Each fragment is alone in its cell on a clean face, where a film that grows is crowded and rough. Energies are electronic, with no zero-point energy unless they say so. The slab is Hf40N40, with its lowest 40 atoms held, in a cell of 1.03 nm² by 25 Å, with a dipole correction. Its k-mesh is 2×2 shifted for structures and 3×3 for energies, which are extrapolated from a Gaussian smearing of 0.2 eV. Each energy had a search for lower electronic states. rev-vdW-DF2's also tested for a magnet, and the other methods have spin only where it found one. Free molecules and solids were relaxed in rev-vdW-DF2 too, in cells and meshes of their own, and each method has one cutoff for them and the slab. Atoms count as bonded within 1.22 times the sum of their covalent radii plus 0.1 Å, and hollows of different stacking aren't told apart. Wavenumbers are with the slab held still, so by the reduced mass the stretch of a bond to one of its atoms is too low, by up to about half where that atom is much the lighter.", "search": "The learned potential PET-MAD relaxed 112 starts, which were made by docking it at random sites. It then tried 64 changes to the lowest. Another learned potential relaxed 144 more starts. DFT relaxed 5 of the proposed structures.", "known_errors": ["Against 9 binding energies of H, O and small molecules on Ru, Rh and Ir, derived from measurements, the mean absolute error was 0.33 eV (29% of the mean size) in rev-vdW-DF2, 0.49 (43%) in r²SCAN+rVV10, 0.33 (29%) in optB88-vdW and 0.29 (25%) in RPBE. In rev-vdW-DF2, all of them were too strong. RPBE's error is mostly that of NH₃ and two alkanes, which it binds too weakly or not at all. In rev-vdW-DF2, 7 differences between them of over 0.2 eV (0.61 on average) were 25% off, and 100% had the right sign. So rev-vdW-DF2 missed our pass mark (0.2 eV and 25%, with differences under 50% off and 85% right in sign). Trends between faces are barely tested. No measured case had a halogen, a precursor or a large ligand, or was on Mo or a compound.", "A random 75 early fragments were searched again, about three times as hard and from another seed. In rev-vdW-DF2 that found a state over 0.1 eV lower (3% of a mean formation energy) in 6 of them, by at most 0.8 eV. The larger ones among them had had about 50 to 65 starts on PET-MAD, where later ones have 112."], "adsorption_energy_eV": {"reaction": "CH3CH(CH3)CH3(g) → CH3CH(CH3)CH3*", "rev-vdW-DF2": -0.43, "r²SCAN+rVV10": -0.59, "optB88-vdW": -0.53, "RPBE": 0.31, "range": "0.90 eV, 194% of their mean size (0.16 eV without RPBE)", "signs": "differ, but only by RPBE's"}, "formation_energy_eV": {"reaction": "4 CH4(g) → CH3CH(CH3)CH3* + 3 H2(g)", "rev-vdW-DF2": 1.46, "r²SCAN+rVV10": 1.56, "optB88-vdW": 1.37, "RPBE": 2.68, "range": "1.31 eV, 74% of their mean size (0.19 eV without RPBE)", "signs": "agree"}, "desorption": {"about": "Whole, by detailed balance with an ideal gas, assuming that every collision sticks with no barrier, on 15 sites a nm². It may react sooner. The adsorbate's atoms vibrate harmonically on a rigid slab, with imaginary modes and those under 50 cm⁻¹ raised to that, which understates the entropy of what is loosely bound.", "°C": [200, 300, 400], "rev-vdW-DF2_zero_point_change_on_adsorbing_eV": 0.01, "free_energy_of_adsorption_at_10_Pa_eV": {"rev-vdW-DF2": [0.71, 0.94, 1.16], "r²SCAN+rVV10": [0.55, 0.78, 1.0], "optB88-vdW": [0.61, 0.84, 1.06]}, "log10_rate_constant_per_s": {"rev-vdW-DF2": [11.6, 12.2, 12.6], "r²SCAN+rVV10": [9.9, 10.8, 11.5], "optB88-vdW": [10.5, 11.3, 11.9], "range": [1.7, 1.4, 1.1]}, "unbound_at_this_structure_or_too_weakly_bound_for_a_rate_in": ["RPBE"]}, "in_rev-vdW-DF2": {"bonded": "no bond to the slab", "bonds_to_the_slab_Å": "none, and the nearest contact is 2.56 Å", "own_bonds_Å": {"C1–C5": 1.53, "C5–C7": 1.53, "C5–C11": 1.53}, "bader_charge_e": -0.09, "bader_charges_e": {"C1": 0.02, "C5": 0.09, "C7": -0.02, "C11": -0.02}, "work_function_eV": {"clean": 2.87, "with_it": 2.51}, "largest_move_of_a_slab_atom_Å": 0.01, "wavenumbers_cm-1": "27 41 61 69 86 126 237 282 288 362 367 431 785 889 911 931 942 959 1141 1166 1179 1304 1308 1318 1334 1366 1415 1427 1440 1449 1473 1477 2845 2847 2908 2925 2926 2933 2987 2992 2994 3006", "structure_Å": "C1 0.00 0.00 4.58; H2 0.87 0.20 5.22; H3 0.27 -0.81 3.88; H4 -0.82 -0.37 5.22; C5 -0.42 1.25 3.81; H6 -0.68 2.04 4.53; C7 -1.66 0.97 2.96; H8 -1.97 1.87 2.40; H9 -2.52 0.66 3.58; H10 -1.46 0.13 2.27; C11 0.75 1.77 2.96; H12 1.62 2.04 3.58; H13 0.46 2.68 2.40; H14 1.09 0.98 2.27"}, "run_times": ["a search for a fragment's poses with the learned potential PET-MAD (94 atoms): 597 s on 16 vCPUs (Intel Xeon).", "relaxations with a learned potential, and not DFT (94 atoms): 35 s on one shared H100.", "rev-vdW-DF2 relaxation of a slab, 6 runs (80 to 94 atoms): 41 to 585 s each on 16 vCPUs (AMD EPYC, Intel Xeon).", "rev-vdW-DF2 single point on a slab, with a search for lower electronic states, 3 runs (80 to 94 atoms): 50 to 641 s each on 16 vCPUs (AMD EPYC, Intel Xeon).", "r²SCAN+rVV10 single point on a slab, with a search for lower electronic states, 2 runs (80 to 94 atoms): 185 to 268 s each on 16 vCPUs (AMD EPYC, Intel Xeon).", "optB88-vdW single point on a slab, with a search for lower electronic states, 2 runs (80 to 94 atoms): 68 to 165 s each on 16 vCPUs (AMD EPYC, Intel Xeon).", "RPBE single point on a slab, with a search for lower electronic states, 2 runs (80 to 94 atoms): 60 to 81 s each on 16 vCPUs (AMD EPYC).", "rev-vdW-DF2 force constants of an adsorbate by finite differences in the DFT code, 3 runs (94 atoms): 563 to 845 s each on 16 vCPUs (AMD EPYC, Intel Xeon)."]}